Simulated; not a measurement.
{"formula": "CuZrF6", "space_group": "I4/mmm", "property": "electric field gradients and quadrupole couplings", "method": {"name": "r²SCAN+U (U = 3 eV on Cu)", "program": "dft", "known_error": "In our tests on 74 crystals, none a known magnet or with a U, 83 quadrupole couplings lay typically 10% from the measured ones, but small ones can be far off, and in four salts with nearly degenerate d orbitals Fe's Mössbauer splittings were mostly 1.6 to 3 times too large."}, "notes": ["The gradients are for atoms at rest. Vzz is the tensor's principal value of largest size. A coupling is the size of eQVzz/h, for the isotope's tabulated quadrupole moment Q (Stone, IAEA, INDC(NDS)-0833, 2021). A site's number counts its element's sites in the structure's order.", "The gradients are those of the magnetic state, whose order, uneven filling of the orbitals or slight distortion can give a site a gradient or an asymmetry that the structure's symmetry forbids. Where it makes a site's atoms differ, the largest is given. An NQR line leaves out the hyperfine field of that order, which would split it.", "The remaining notes are on the crystal's structure and ground state.", "In our tests on five chlorides and bromides, the gap in r²SCAN with a U was up to 1.5 eV too narrow. We have tested no fluoride, whose gap may be several eV too narrow.", "r²SCAN+U can choose the wrong magnetic order, or give one to a crystal that really has none.", "With a U, an order of the d orbitals can distort a crystal far more than it really does."], "caution": "The crystal's structure or ground state is in some doubt; see the notes after the results.", "values": {"sites": {"Cu": {"Vzz_1e21_V_per_m2": 31.8, "asymmetry": 0.0, "Vzz_axis": "along c (towards a neighbouring F)", "isotope": "63Cu", "quadrupole_coupling_size_MHz": 169, "highest_NQR_line_MHz": 84.7}, "Zr": {"Vzz_1e21_V_per_m2": 5.51, "asymmetry": 0.0, "isotope": "91Zr", "quadrupole_coupling_size_MHz": 23.4, "highest_NQR_line_MHz": 7.03}, "F1": {"Vzz_1e21_V_per_m2": 10.7, "asymmetry": 0.0}, "F2": {"Vzz_1e21_V_per_m2": 6.88, "asymmetry": 0.08}}}, "structure": {"cell": {"a": 5.752, "c": 7.857}, "sites": [["Cu", "2a", 0, 0, 0], ["Zr", "2b", 0, 0, 0.5], ["F", "4e", 0, 0, 0.2412], ["F", "8h", 0.254, 0.254, 0]], "relaxed_in": "r²SCAN+U (U = 3 eV on Cu)", "starting_structure": "a calculated one from the Materials Project"}, "ground_state": {"method": "r²SCAN+U", "program": "dft", "energy_above_hull_meV_per_atom": 43, "magnetic_order": "antiferromagnetic"}, "notes_on_the_results": {"notes": ["By Löwdin's projections, Cu's d orbitals hold 9.09 electrons, and dxy + dx²−y² − (dxz + dyz)/2 − dz² is +0.85, with z along the axis of Vzz. These counts move charge from anions to cations, so they compare only between sites with like neighbours, and to about 0.03 electron. A positive imbalance makes Vzz more positive, but uneven p orbitals, which aren't counted, often outweigh it.", "The remaining notes are on the crystal's structure and ground state.", "The crystal's relaxation began in space group Fm-3m with 8 atoms in the primitive cell, and didn't keep that symmetry.", "Another structure of this formula, one from the Materials Project in space group P-1, lies 6 meV per atom below the crystal.", "The electrons with a U may settle in several states, and this is the lowest that a search found in this cell."]}, "run_times": {"this_property": ["r²SCAN+U single point with electric field gradients (16 atoms, 256 k-points, spin-polarised): 34 s on 16 vCPUs (AMD EPYC).", "r²SCAN+U single point (16 atoms, 256 k-points, spin-polarised): 35 s on 16 vCPUs (AMD EPYC).", "Together these used 18 vCPU-minutes."]}}